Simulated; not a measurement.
{"formula": "FeRh5Ga4", "space_group": "P4/mmm", "property": "magnetocrystalline anisotropy and orbital moments", "method": {"name": "r²SCAN with spin–orbit coupling, in the projected form, by second variation, summed by tetrahedra", "program": "dft", "known_error": "On 20 ferromagnetic metals in our tests, given their measured structures and orders, it had the measured easy direction for 16 and the anisotropy constant within a factor of two for 10, but another order can reverse its sign. r²SCAN has no unique form for spins that can tilt. On 60 random magnets with small cells, in the DFT code but with smearing, older PAW data and coarser k-meshes, the spin–orbit part in its multicollinear form, which we trust less, differed from the projected form's by a median of 21%, and had the other sign for 6. In the projected form, second variation came within 10% of self-consistent runs for 56 of the 58 of those that had both."}, "notes": ["The anisotropy is for 0 K, and includes the dipolar energy. We haven't tested the orbital moments against measurements.", "An element's sites are numbered as they come in the structure.", "The remaining notes are on the crystal's structure and ground state.", "r²SCAN puts the magnetic metals Cr, Fe and Co too low in energy beside many of their compounds, so one that has been made can seem unstable, most of all where that element is among its competing phases.", "r²SCAN can give a metal moments that are too large, or that the real one lacks, and can choose the wrong order."], "structure": {"cell": {"a": 3, "c": 14.984}, "sites": [["Fe", "1a", 0, 0, 0], ["Rh", "1d", 0.5, 0.5, 0.5], ["Rh", "2h", 0.5, 0.5, 0.1005], ["Rh", "2h", 0.5, 0.5, 0.3004], ["Ga", "2g", 0, 0, 0.1979], ["Ga", "2g", 0, 0, 0.3995]], "relaxed_in": "r²SCAN", "starting_structure": "a calculated one from the Alexandria database"}, "values": {"anisotropy_constant_MJ_per_m3": -0.32, "anisotropy_energy_meV_per_magnetic_atom": -0.27, "easy_plane_at_right_angles_to": "c", "direction_is_clear_of_the_k_point_error": true, "orbital_moments_μB": {"spins along c": {"Fe": 0.051, "Rh2": 0.03, "Rh3": 0.001}, "spins along a": {"Fe": 0.052, "Rh2": 0.028, "Rh3": 0.002}}}, "ground_state": {"method": "r²SCAN", "program": "dft", "energy_above_hull_meV_per_atom": 17, "magnetic_order": "antiferromagnetic", "kind_of_order_is_decided_in_this_method": false}, "notes_on_the_results": {"notes": ["In the calculated order, spins are parallel out to 13.42 Å, and opposed in all of the Fe–Fe pairs at 14.98 Å and in none at 15.00 Å. The real crystal's pattern can be another.", "Spin–orbit coupling is added to the collinear state by second variation. In r²SCAN the spin moments within atomic spheres are Fe ±3.41, Rh2 ±0.52 μB. The magnetic atoms are taken to be those of Fe.", "The spins lie in the plane at right angles to c. Along c they cost 0.271 meV per magnetic atom more, so K = −0.322 MJ/m³, to within about 0.095 from the k-points and how they are summed.", "In meV per magnetic atom, the energy along a less that along c is made of −0.047 from spin–orbit coupling in second variation with smearing, −0.030 from removing the smearing and −0.194 from the dipolar fields between the atoms (without a sample's shape). Half the change in each element's spin–orbit energy is Fe +0.009, Rh −0.095, Ga +0.035. That splits what two elements cause together equally between them, and would add up to the first part if second order were exact. The shares leave out what removing the smearing adds, so they are at best a rough guide to which element causes the anisotropy.", "Orbital moments are means over a site's atoms, projected on orthogonalised (Löwdin) atomic orbitals, in second variation, and positive where parallel to the atom's spin.", "The dipolar part is summed over the spin density of the run without spin–orbit coupling. It leaves out each atom's field on itself, taking an atom to be all the points that lie nearest to it. With touching spheres as the atoms, it would be −0.193 meV per magnetic atom, in place of −0.194.", "In its projected form, r²SCAN sees the spin density only along the direction that is being tested, so a tilt of the spins away from that direction has no exchange field.", "The finest k-mesh has 1,296 points. The directions' energies are summed on it by tetrahedra, which have no smearing but converge more slowly with the k-mesh. The density, the spin and orbital moments and the elements' shares have a Gaussian smearing of 0.1 eV. The PAW data and the cutoff, of 561 eV, are the defaults of the DFT code."]}, "run_times": {"this_property": ["r²SCAN single point (20 atoms, 162 k-points, spin-polarised): 71 s on 8 vCPUs (Intel Xeon).", "NumPy and SciPy, dipolar sum over the spin density: 24 s on 8 vCPUs (Intel Xeon).", "r²SCAN single point with force-theorem magnetic anisotropy, continued from the converged state, 2 runs (20 atoms, 162 k-points, spin-polarised): 5.2 min and 15 min (1,296-point k-mesh for the non-self-consistent bands) on 8 vCPUs (Intel Xeon).", "Together these used 2.9 vCPU-hours."]}}